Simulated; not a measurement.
{"formula": "C12H10Cl2CuN2O5", "space_group": "P-1", "property": "band gap", "method": {"name": "HSE06, without phonons or spin–orbit coupling", "program": "dft", "known_error": "In our tests on nine magnetic oxides of copper, HSE06's gap was always wider than the measured one, by 1.4 eV on average."}, "notes": ["Excitations within a partly filled d shell can absorb light far below this gap.", "Coordinates of k are in the reciprocal axes of the conventional cell.", "The remaining notes are on the crystal's structure and ground state.", "r²SCAN binds monovalent Cu in halides too weakly against divalent Cu and the metal, by 0.3 to 0.5 eV for each Cu atom in our tests against measurement. So it makes the real CuCl, CuBr and CuI unstable, and halides with less Cu too stable.", "r²SCAN+rVV10 can choose the wrong magnetic order, or give one to a crystal that really has none."], "caution": "The crystal's structure or ground state is in some doubt; see the notes after the results.", "values": {"band_gap_eV": 3.04, "gap_type": "direct", "valence_top_at": "zone-boundary point k = (0, 0.5, 0)", "conduction_bottom_at": "zone-boundary point k = (0, 0.5, 0)", "least_direct_gap_eV": 3.04, "sizes_of_the_largest_moments_within_atomic_spheres_μB": {"Cu": 0.68}}, "structure": {"cell": {"a": 7.117, "b": 9.162, "c": 11.5, "alpha": 109.61, "beta": 97, "gamma": 107.5}, "sites": [["N", "2i", 0.0823, 0.3449, 0.3839], ["N", "2i", 0.1602, 0.6094, 0.3336], ["H", "2i", 0.1297, 0.0362, 0.6175], ["H", "2i", 0.1544, 0.2396, 0.5061], ["H", "2i", 0.1475, 0.8922, 0.2124], ["H", "2i", 0.1875, 0.1861, 0.0523], ["H", "2i", 0.2351, 0.6235, 0.9244], ["H", "2i", 0.2954, 0.8364, 0.8843], ["H", "2i", 0.3359, 0.8568, 0.3921], ["H", "2i", 0.3456, 0.0548, 0.1192], ["H", "2i", 0.3816, 0.2305, 0.2209], ["H", "2i", 0.4756, 0.6591, 0.1385], ["Cu", "2i", 0.3075, 0.5701, 0.4739], ["C", "2i", 0.0033, 0.4759, 0.2481], ["C", "2i", 0.0395, 0.6737, 0.724], ["C", "2i", 0.0512, 0.2164, 0.4191], ["C", "2i", 0.0566, 0.3653, 0.8704], ["C", "2i", 0.1043, 0.9359, 0.6504], ["C", "2i", 0.109, 0.5157, 0.8558], ["C", "2i", 0.1041, 0.7724, 0.2195], ["C", "2i", 0.172, 0.3504, 0.9807], ["C", "2i", 0.1974, 0.8229, 0.7987], ["C", "2i", 0.2092, 0.7541, 0.3199], ["C", "2i", 0.2315, 0.955, 0.7605], ["C", "2i", 0.4102, 0.1109, 0.8358], ["O", "2i", 0.1024, 0.2009, 0.98], ["O", "2i", 0.2833, 0.1377, 0.1464], ["O", "2i", 0.3155, 0.4663, 0.0627], ["O", "2i", 0.4061, 0.2372, 0.8071], ["O", "2i", 0.4534, 0.8821, 0.084], ["Cl", "2i", 0.4192, 0.5156, 0.6443], ["Cl", "2i", 0.4836, 0.1625, 0.4251]], "relaxed_in": "r²SCAN+rVV10", "starting_structure": "a measured one from the Crystallography Open Database"}, "ground_state": {"method": "r²SCAN+rVV10", "program": "dft", "energy_above_hull_meV_per_atom": 180, "band_gap_eV": 1.48, "magnetic_order": "ferromagnetic", "kind_of_order_is_decided_in_this_method": false}, "notes_on_the_results": {"notes": ["Both edges belong to the majority spin.", "The remaining notes are on the crystal's structure and ground state.", "Its volume ends 5% smaller than in the measured structure from which it began. The calculation leaves out thermal and zero-point expansion.", "The magnetic order is undecided, since the lowest states are too close to rank with confidence.", "The gap depends on the order: in r²SCAN+rVV10 and on the same k-points, another state, with opposed spins and no net moment, has a gap that is 0.07 eV wider."]}, "run_times": {"this_property": ["HSE06 single point with band energies (64 atoms, 18 k-points, bands at 8 k-points, spin-polarised): 2.2 min on 32 vCPUs (Intel Xeon)."]}}